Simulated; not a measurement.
{"formula": "MgZn3Se4", "space_group": "P-43m", "property": "point defect", "of": {"defect": "interstitial Se"}, "method": {"name": "HSE06 supercell at one k-point, with the atoms relaxed from where r²SCAN left them after a search in PBEsol, and corrected for its size, with r²SCAN's changes of energy in a larger supercell of 96 atoms", "program": "VASP 6.6.1, with our DFT code for the band gap and the permittivities, and pydefect 0.10.1 for the correction", "known_error": "This sort of defect wasn't checked systematically, but donors' levels deeper than 0.1 eV were 0.3 eV from measured ones on average, and anion vacancies' 0.5 eV; those tests had no larger supercell and no relaxation in the hybrid."}, "notes": ["Each charge's spin was chosen in PBEsol, at a k-point that splits degenerate levels, so a higher one may be the true one. Only its likeliest places were calculated, so a lower one may have been missed. Only the nearest neighbours are listed, so longer bonds may be left out.", "The remaining notes are on the crystal's structure and ground state.", "The gap in r²SCAN is typically 20 to 30% too narrow, by our tests."], "caution": "Some of these results are doubtful; see the notes after them.", "values": {"host_band_gap_eV": 2.63, "stable_charges": [2, 0], "further_charges_may_be_stable": true, "transition_levels": [{"charges": "+2/0", "above_valence_band_eV": 0.45, "below_conduction_band_eV": 2.19}]}, "structure": {"cell": {"a": 5.738}, "sites": [["Mg", "1a", 0, 0, 0], ["Zn", "3c", 0, 0.5, 0.5], ["Se", "4e", 0.2562, 0.2562, 0.2562]], "relaxed_in": "r²SCAN", "starting_structure": "an ordered model of a disordered alloy, made by putting other elements into a structure from the Materials Project or the Crystallography Open Database and relaxing it with the learned potential PET-OMat"}, "ground_state": {"method": "r²SCAN", "program": "our DFT code", "energy_above_hull_meV_per_atom": 14, "magnetic_order": "none"}, "notes_on_the_results": {"notes": ["Charges from +2 to −2 were calculated, in a supercell of 48 atoms whose images lie 9.9 Å apart. There, at one mean-value k-point, away from Γ, VASP relaxed 28 defect structures with PBEsol, and then, with r²SCAN, the best at each charge that the defect held. A relaxation stops, often at its first step in the second functional, once it is predicted to gain under 4 meV more in the first or 8 meV in the second, and that gain is counted. One that runs out of steps may have up to 50 meV left. The size correction (after Kumagai and Oba) uses a static permittivity of 8.8.", "VASP then relaxed the perfect cell and five of the defect's structures in HSE06, on the same lattice. The perfect cell's atoms moved by up to 0.01 Å, which gained 0.00 eV, and the defect's structures were given the same moves beforehand. The valence-band top is the perfect cell's highest level, moved by r²SCAN's step from its k-point to the true top, and the gap of 2.6 eV is HSE06's by our DFT code.", "With r²SCAN, VASP also relaxed the states that are stable or nearly so in a larger supercell, of 96 atoms whose images lie 14.1 Å apart, and corrected them likewise. That changed their energies by +0.03 eV at +2, −0.01 eV at +1, 0.00 eV at 0 and +0.22 eV at −1. HSE06 wasn't run in that cell, and its energies at those charges are given the same changes.", "As the Fermi level rises through the gap, the defect's charge goes from +2 to 0. (+2/0) lies 0.45 eV above the valence-band top and 2.19 eV below the conduction-band bottom. It takes more than one electron at once, but there the charge +1 lies 0.09 eV higher, so near that a negative U isn't shown. No negative state was found to be stable in the gap (though the crossing (0/−1) lies only 0.42 eV inside the conduction band).", "Counting from the valence-band top, the study from r²SCAN's energies, in the same gap, has (+2/0) at 0.40 eV.", "At a charge of 0, it has 1 Zn at 2.37 Å, 1 Se at 2.37 Å and 1 Mg at 2.64 Å, and one Se atom has moved 1.1 Å away from it. At a charge of +2, it has 2 Se at 2.37 Å and 1 Zn at 2.47 Å, and one Zn atom has moved 1.4 Å away from it.", "At a charge of −2 it can rearrange, but the best such structure that was found misses being stable by 0.58 eV where it comes nearest: it has 3 Zn at 2.38 to 2.72 Å and 2 Mg at 2.59 Å, and 2 Se atoms have moved 0.7 Å away from it.", "The defect's own relaxation in HSE06 gained 0.03 eV at +2, 0.02 eV at +1, 0.01 eV at 0, 0.02 eV at −1 and 0.02 eV at −2.", "The following capture's numbers are only for information, and aren't settled, since one of its two states isn't counted as stable. At a charge of +2 the defect can capture an electron from the conduction-band bottom, which frees 2.09 eV. The atoms then rearrange, by 49.3 amu^½ Å in mass-weighted distance, and give 0.96 eV to phonons, so the emission peaks at 1.14 eV. Of that relaxation, 0.11 eV is the correction for the cell's size, mostly for the ions' polarisation beyond it. The motion and its forces are only those within the cell. An atom moves by 1.5 Å or more, so that distance is too long if a like site lies nearer. By the forces that set off that motion, the phonons' mean energy is 21 meV, and so the Huang–Rhys factor is 46. That makes the band 0.33 eV wide at half its height in the cold, and 0.54 eV at 300 K. The two states' parabolas cross 0.34 eV up, which is the classical barrier to capture without light. Any error in HSE06's gap passes into these energies. This capture is at the level (+2/+1), 0.54 eV above the valence-band top and 2.09 eV below the conduction-band bottom. That isn't among the levels above, since the state at a charge of +1 misses being stable by 0.09 eV where it comes nearest. In that state, with one unpaired electron and 73% of the atoms' spin on two Se, it has 1 Se at 2.29 Å and 2 Zn at 2.47 to 2.67 Å, and one Se atom has moved 1.3 Å away from it.", "HSE06 often makes so wide a gap too narrow, by a few tenths of an eV or, in the widest, by over 2 eV, so levels may lie further from one edge or both than is given, and one just inside the true gap may be missed.", "Another form of this crystal is 2 meV per atom lower, so this one may be unstable to a distortion that this supercell can't hold."]}, "run_times": {"this_property": ["Our DFT code, r²SCAN single point (8 atoms, 54 k-points): 3 s on 4 vCPUs (AMD EPYC 9R45).", "Our DFT code, HSE06 single point (8 atoms, 54 k-points): 18 s on 16 vCPUs (AMD EPYC).", "Our DFT code, r²SCAN single point with band energies (8 atoms, 5×5×5 k-mesh, bands at 4 k-points): 8 s on 4 vCPUs (AMD EPYC).", "Our DFT code, r²SCAN DFPT Γ-point phonons, permittivity and Born charges with their ground state (8 atoms, 5×5×5 k-mesh, further k-points of its own for the field's response): 76 s on 4 vCPUs (Intel Xeon 6975P-C).", "pydefect, finite-size charge corrections, 33 runs: 1 to 4 s each on 4 vCPUs, summing to 78 s.", "Its runs, timed or not, include those on the perfect crystal, and the semilocal search for the defect's structures."]}}